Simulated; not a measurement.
{"formula": "NaBaAlF6", "space_group": "Pna2_1", "property": "spin–orbit splittings at the band edges", "method": {"name": "r²SCAN with spin–orbit coupling", "program": "dft", "known_error": "In our tests on 11 semiconductors with no atom heavier than tellurium, r²SCAN's split-off energies were typically 5% under the measured ones (in Carrier and Wei, arXiv:cond-mat/0403409), while its gaps are usually too narrow, and its spin splittings have had only one test against measurement (Sakano et al., arXiv:1205.3005)."}, "notes": ["The bands, and so the gap, were made self-consistent with spin–orbit coupling, with no atom moved.", "The remaining notes are on the crystal's structure and ground state.", "The gap of a halide in r²SCAN is typically 25 to 35% too narrow, by our tests."], "values": {"r²SCAN_gap_without_the_coupling_eV": 8.11, "r²SCAN_gap_with_the_coupling_eV": 8.11, "valence_top_at": "Γ", "conduction_bottom_at": "Γ", "valence_spin_splitting_meV": 0, "valence_spin_splitting_coefficient_α_eV_Å": "under 0.05", "conduction_spin_splitting_meV": 0, "conduction_spin_splitting_coefficient_α_eV_Å": "under 0.05"}, "structure": {"cell": {"a": 18.581, "b": 5.417, "c": 9.885}, "sites": [["Na", "4a", 0.0669, 0.2352, 0], ["Na", "4a", 0.1855, 0.742, 0.1007], ["Ba", "4a", 0.1102, 0.7406, 0.7346], ["Ba", "4a", 0.139, 0.2342, 0.3664], ["Al", "4a", 0.0076, 0.7277, 0.1253], ["Al", "4a", 0.2429, 0.2537, 0.9747], ["F", "4a", 0.0309, 0.0129, 0.5341], ["F", "4a", 0.0371, 0.4498, 0.2111], ["F", "4a", 0.054, 0.2157, 0.7632], ["F", "4a", 0.0578, 0.4677, 0.5394], ["F", "4a", 0.0697, 0.6613, 0.9876], ["F", "4a", 0.0764, 0.9241, 0.1924], ["F", "4a", 0.1759, 0.0509, 0.9076], ["F", "4a", 0.1803, 0.3148, 0.1126], ["F", "4a", 0.1946, 0.7035, 0.3375], ["F", "4a", 0.1938, 0.9591, 0.5604], ["F", "4a", 0.2112, 0.5272, 0.888], ["F", "4a", 0.217, 0.4991, 0.5663]], "relaxed_in": "r²SCAN", "starting_structure": "a measured one from the Crystallography Open Database"}, "ground_state": {"method": "r²SCAN", "program": "dft", "energy_above_hull_meV_per_atom": 2, "magnetic_order": "none"}, "notes_on_the_results": {"notes": ["Without the coupling, neither edge is a threefold level that lies clear of the other bands, so no split-off energy is given.", "Spins at the valence edge: the band's two branches lie within 1 meV of each other. Near Γ they have no splitting that is linear in k, or one with a coefficient under 0.05 eV Å. The fit gives about 0.017, which is too small to be resolved here.", "Spins at the conduction edge: the band's two branches lie within 1 meV of each other. Near Γ they have no splitting that is linear in k, or one with a coefficient under 0.05 eV Å."]}, "run_times": {"this_property": ["r²SCAN+SOC single point with band energies (72 atoms, 12 k-points, with a search for the band edges over many further k-points): 15 min on 16 vCPUs (Intel Xeon)."]}}